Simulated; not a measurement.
{"formula": "C3H4KN9O3", "space_group": "P-1", "property": "Bader charges", "method": {"name": "r²SCAN+rVV10, with Bader's analysis of the density", "program": "our DFT code", "known_error": "In our tests on over 100 crystals, our DFT code's and VASP's mean charges of an element differed by 0.01 e in the median, and by about 0.3 e at most, in perchlorates, where our DFT code's match a calculation with all the electrons."}, "notes": ["Sites are numbered by element in the order of the structure's list, and are given only where an element's atoms differ by 0.05 e or more.", "A Bader charge is not an oxidation state: in a salt it's usually smaller, and in an alloy it also counts how the atoms share the space.", "Our own script averages the atoms' charges, and gives any maximum of the density on a bond between two like atoms of a non-metal or metalloid to those atoms.", "The remaining notes are on the crystal's structure and ground state.", "The gap in r²SCAN+rVV10 is typically 20 to 30% too narrow, by our tests."], "caution": "The crystal's structure or ground state is in some doubt; see the notes after the results.", "values": {"mean_charges_e": {"K": 0.89, "C": 0.94, "O": -0.73, "N": -0.34, "H": 0.38}, "charges_of_unlike_sites_e": {"C1": 1.03, "C2": 0.31, "C3": 1.47, "C4": 1.45, "C5": 0.31, "C6": 1.07, "O1": -1.28, "O2": -0.45, "O3": -1.26, "O4": -0.45, "O5": -0.46, "O6": -0.46, "N1": -0.3, "N2": -0.75, "N3": -0.04, "N4": -0.77, "N5": -0.59, "N6": -0.18, "N7": -0.61, "N8": -0.14, "N9": -0.6, "N10": -0.18, "N11": 0.38, "N12": -0.79, "N13": -0.31, "N14": 0.37, "N15": -0.18, "N16": -0.75, "N17": -0.59, "N18": -0.05, "H1": 0.61, "H2": 0.61, "H3": 0.14, "H4": 0.62, "H5": 0.14, "H6": 0.14, "H7": 0.62, "H8": 0.13}, "mean_basin_volumes_Å3": {"K": 20.4, "C": 6.6, "O": 17.4, "N": 12.3, "H": 3.5}}, "structure": {"cell": {"a": 7.405, "b": 7.205, "c": 17.716, "alpha": 85.75, "beta": 77.7, "gamma": 70.96}, "sites": [["K", "2i", 0.1589, 0.2187, 0.4961], ["K", "2i", 0.3198, 0.8866, 0.078], ["C", "2i", 0.0199, 0.3547, 0.7975], ["C", "2i", 0.1316, 0.1864, 0.7449], ["C", "2i", 0.2098, 0.0158, 0.2852], ["C", "2i", 0.3275, 0.6187, 0.8355], ["C", "2i", 0.3347, 0.5875, 0.6415], ["C", "2i", 0.4792, 0.4249, 0.5934], ["O", "2i", 0.0512, 0.5062, 0.3844], ["O", "2i", 0.1306, 0.8705, 0.9155], ["O", "2i", 0.2845, 0.1997, 0.9779], ["O", "2i", 0.3592, 0.6394, 0.9586], ["O", "2i", 0.4241, 0.1531, 0.312], ["O", "2i", 0.4792, 0.0279, 0.198], ["N", "2i", 0.0028, 0.1006, 0.7181], ["N", "2i", 0.0146, 0.3476, 0.8735], ["N", "2i", 0.0382, 0.034, 0.6465], ["N", "2i", 0.0856, 0.4688, 0.2245], ["N", "2i", 0.0986, 0.0418, 0.356], ["N", "2i", 0.098, 0.4724, 0.1016], ["N", "2i", 0.1502, 0.9281, 0.2369], ["N", "2i", 0.158, 0.3634, 0.1596], ["N", "2i", 0.2535, 0.6978, 0.7745], ["N", "2i", 0.2602, 0.7449, 0.4784], ["N", "2i", 0.2666, 0.717, 0.9088], ["N", "2i", 0.3387, 0.5794, 0.4373], ["N", "2i", 0.3558, 0.5637, 0.7225], ["N", "2i", 0.3836, 0.0702, 0.2633], ["N", "2i", 0.3914, 0.8347, 0.4724], ["N", "2i", 0.4425, 0.2686, 0.5731], ["N", "2i", 0.468, 0.4454, 0.822], ["N", "2i", 0.4849, 0.4109, 0.7489], ["H", "2i", 0.0864, 0.4684, 0.3299], ["H", "2i", 0.1691, 0.5237, 0.3962], ["H", "2i", 0.1868, 0.5935, 0.6394], ["H", "2i", 0.1971, 0.2223, 0.9415], ["H", "2i", 0.2252, 0.071, 0.7757], ["H", "2i", 0.2187, 0.2259, 0.6921], ["H", "2i", 0.2207, 0.3099, 0.0139], ["H", "2i", 0.3538, 0.7283, 0.6222]], "relaxed_in": "r²SCAN+rVV10", "starting_structure": "a measured one from the Crystallography Open Database"}, "ground_state": {"method": "r²SCAN+rVV10", "program": "our DFT code", "energy_above_hull_meV_per_atom": 457, "magnetic_order": "none"}, "notes_on_the_results": {"notes": ["The remaining notes are on the crystal's structure and ground state.", "Its volume ends 7% smaller and its cell's b ends 6% shorter than in the measured structure from which it began."]}, "run_times": {"this_property": ["Our DFT code, r²SCAN+rVV10 single point with Bader charges (80 atoms, 50 k-points): 70 s on 16 vCPUs (AMD EPYC)."]}}